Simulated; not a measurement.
{"formula": "FeBe2", "space_group": "P6_3/mmc", "property": "optical response and colour of a metal", "method": {"name": "r²SCAN", "program": "dft", "known_error": "In our tests on 21 metals, its reflectance near 633 nm missed the measured one by 4 percentage points in the median, but by 19 to 28 in copper, TiN and AuAl₂, and in an earlier test by 38 in VN."}, "notes": ["The spectrum is that of independent particles, without local fields or spin–orbit coupling. The free electrons' damping isn't calculated, but taken as 0.1 eV. The transitions between bands are smeared by 0.1 eV, and their lifetimes, which would smooth peaks and dips, are left out.", "A reflectance is a flat surface's at normal incidence, and the colour is that of its mirror reflection in daylight. They and ε are means over polarisations. The film is free-standing and has that mean ε, and the sunlight is AM1.5G. The sphere is far smaller than the wavelength, and a value for a range is a mean over photon energy. The dip is the lowest clear local minimum from 390 to 750 nm, and its place is only rough.", "These are the figures of the magnetic order that is given, and can change much with that order. The plasma energy and colour can be far off if the moments are false.", "The lowest plasmon is taken as the first energy at which ε₁ rises through zero with an ε₂ under 2, or under 5 if that zero is sharp. The strongest peak of energy loss can lie far higher. Over 8 eV ε₁ often grazes zero, so the plasmon can be many eV wide, and another zero could have counted. Its energy hasn't been tested against measurement.", "The remaining notes are on the crystal's structure and ground state.", "r²SCAN can give a metal moments that are too large, or that the real one lacks, and can choose the wrong order."], "values": {"unscreened_plasma_energy_of_free_electrons_eV": 4.31, "least_unscreened_plasma_energy_over_polarisations_eV": 3.95, "polarisation_of_plasmon_and_onset": "across c", "lowest_plasmon_eV": 21.79, "interband_onset_eV": null, "reflectance_percent": {"450 nm": 54, "550 nm": 56, "633 nm": 57, "650 nm": 58}, "permittivity_at_633_nm": {"ε1": -2.2, "ε2": 23}, "dip_in_reflectance": {"wavelength_nm": 490, "reflectance_percent": 52}, "interband_ε2": {"0.5 eV": 47, "0.75 eV": 44, "1 eV": 37, "1.25 eV": 30, "1.5 eV": 24, "2 eV": 22, "3 eV": 16, "5 eV": 6.9}, "plasmonic_quality_−ε1/ε2_at_633_nm": 0.1, "colour_CIELAB": {"L*": 79, "a*": 1, "b*": 1, "C*": 2}, "sunlight_absorbed_by_an_opaque_piece_percent": 41, "daylight_through_a_10_nm_film_percent": 23, "width_of_hyperbolic_range_eV": 0.0, "absorption_of_a_small_sphere_in_water_um2_per_um3": {"400 to 700 nm": 14, "700 to 1350 nm": 5.1}, "mean_interband_ε2_from_800_to_2500_nm": 36}, "structure": {"cell": {"a": 4.191, "c": 6.798}, "sites": [["Fe", "4f", "1/3", "2/3", 0.0616], ["Be", "2a", 0, 0, 0], ["Be", "6h", 0.8296, 0.6592, 0.25]], "relaxed_in": "r²SCAN", "starting_structure": "a measured one from the Crystallography Open Database"}, "ground_state": {"method": "r²SCAN", "program": "dft", "energy_above_hull_meV_per_atom": 0, "magnetic_order": "ferromagnetic"}, "notes_on_the_results": {"notes": ["The free electrons' plasma energy is 4.31 eV (4.5 across c and 4.0 along c). The plasmon is given for light polarised across c, where the crystal conducts best. That polarisation's ε₁ first rises through zero at 1.51 eV, but with an ε₂ of 27 that is too damped to count as a plasmon. The lowest zero that is sharp, or has little loss, is the plasmon at 21.79 eV.", "For light polarised across c, the ε₂ of the transitions between bands is already over 1 at 0.3 eV, the lowest energy that is looked at, so no onset is given. A clear window, in which it stays under 1 just above the plasmon, is looked for only where the plasmon lies under 5 eV.", "At 633 nm, by axis, ε is −4.9 + 25i across c and 3.1 + 19i along c. Depending on the polarisation, it reflects 61% across c and 50% along c, a contrast of 11 points.", "The absorption of a small sphere of it in water has no strong, clear peak between 0.5 and 5 eV, but rises to 70 μm² per μm³ by 5 eV. The sphere's plasmon needs ε₁ near −3.5 and a small ε₂.", "From 1.70 eV to 2.83 eV, ε₁ is negative for one polarisation and positive for another, and that is the widest of several such stretches. But to count as hyperbolic it has to be larger in size than ε₂ in both, and no such range is 0.05 eV wide. Within that stretch it comes nearest at 2.37 eV, where ε is −5.9 + 16i across c and 6.1 + 17i along c."]}, "run_times": {"this_property": ["r²SCAN single point with independent-particle optics (12 atoms, 1,152 k-points, 58 empty bands, spin-polarised): 2.3 min on 16 vCPUs (AMD EPYC)."]}}